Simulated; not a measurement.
{"formula": "V3Rh2Ir", "space_group": "Cmmm", "property": "Mössbauer parameters", "of": {"nucleus": "193Ir"}, "method": {"name": "r²SCAN", "program": "dft", "known_error": "These runs use the DFT code's usual PAW data, as the ground state did."}, "notes": ["The hyperfine field rests on the calculated magnetic order, leaves out its orbital and dipolar parts, which can be as large, and isn't given as a value. It has hardly been tested at this nucleus, and may be several times off.", "Spin–orbit coupling is left out, which can move the gradients at and beside Ir. In our tests it moved some heavy elements' by next to nothing, and Bi's in Bi₂Se₃ by over half.", "The gradients are those of the magnetic state, whose order, uneven filling of the orbitals or slight distortion can give a site a gradient or an asymmetry that the structure's symmetry forbids.", "The remaining notes are on the crystal's structure and ground state.", "r²SCAN can give a metal moments that are too large, or that the real one lacks, and can choose the wrong order."], "caution": "The crystal's structure or ground state is in some doubt; see the notes after the results.", "values": {"sites": {"Ir": {"isomer_shift_mm_per_s": 1.5, "quadrupole_splitting_mm_per_s": 1.35, "Vzz_1e21_V_per_m2": 8.6, "asymmetry": 0.31, "Vzz_axis": "along c", "contact_hyperfine_field_T": null}}}, "structure": {"cell": {"a": 3.87, "b": 11.682, "c": 7.229}, "sites": [["V", "4k", 0, 0, 0.2505], ["V", "8n", 0, 0.332, 0.2503], ["Rh", "2b", 0.5, 0, 0], ["Rh", "2c", 0.5, 0, 0.5], ["Rh", "4i", 0, 0.1668, 0], ["Ir", "4j", 0, 0.166, 0.5]], "relaxed_in": "r²SCAN", "starting_structure": "a calculated one from the Alexandria database"}, "ground_state": {"method": "r²SCAN", "program": "dft", "energy_above_hull_meV_per_atom": 40, "magnetic_order": "antiferromagnetic"}, "notes_on_the_results": {"notes": ["The parameters are for atoms at rest. Velocities are for the γ ray of 73 keV. The splitting has the sign of eQVzz, for the ground level's tabulated quadrupole moment Q of +751 mb (Stone, IAEA, INDC(NDS)-0833, 2021).", "At Ir the calculation gives a contact hyperfine field of zero.", "By Löwdin's projections in the DFT code, Ir's d orbitals hold 7.95 electrons, and dxy + dx²−y² − (dxz + dyz)/2 − dz² is 0.00, with z along the axis of Vzz. These counts move charge from anions to cations, so they compare only between sites with like neighbours, and to about 0.03 electron. A positive imbalance makes Vzz more positive, but uneven p orbitals, which aren't counted, often outweigh it.", "The isomer shift is against Ir metal, from the density at the nucleus by a straight line that is fitted to the measured shifts of 7 sites. So few sites make the known error itself unsure, and five of them are complex ions, which we calculated in salts of our own choice.", "The remaining notes are on the crystal's structure and ground state.", "In its magnetic order, a distortion strains the crystal by up to 0.3%, which is averaged out in the structure that is given."]}, "run_times": {"this_property": ["r²SCAN single point with electric field gradients (24 atoms, 576 k-points, spin-polarised): 5.5 min on 16 vCPUs (Intel Xeon).", "r²SCAN single point with electric field gradients on a coarser k-mesh as a check (24 atoms, 280 k-points, spin-polarised): 2.1 min on 16 vCPUs (Intel Xeon).", "r²SCAN single point (24 atoms, 320 k-points, spin-polarised): 2.2 min on 16 vCPUs (AMD EPYC).", "Together these used 2.6 vCPU-hours."]}}